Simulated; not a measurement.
{"formula": "Ba2LaPuO6", "space_group": "P2_1/c", "property": "Bader charges", "method": {"name": "r²SCAN+U (U = 1 eV on Pu), with Bader's analysis of the density", "program": "our DFT code", "known_error": "In our tests on over 100 crystals, our DFT code's and VASP's mean charges of an element differed by 0.01 e in the median, and by about 0.3 e at most, in perchlorates, where our DFT code's match a calculation with all the electrons."}, "notes": ["A Bader charge is not an oxidation state: in a salt it's usually smaller, and in an alloy it also counts how the atoms share the space.", "Our own script averages the atoms' charges, and gives any maximum of the density on a bond between two like atoms of a non-metal or metalloid to those atoms.", "The values leave out spin–orbit coupling.", "The remaining notes are on the crystal's structure and ground state.", "r²SCAN+U can choose the wrong magnetic order, or give one to a crystal that really has none."], "caution": "The crystal's structure or ground state is in some doubt; see the notes after the results.", "values": {"mean_charges_e": {"Ba": 1.57, "La": 2.11, "Pu": 2.57, "O": -1.3}, "mean_basin_volumes_Å3": {"Ba": 24.4, "La": 18.2, "Pu": 14.6, "O": 15.4}}, "structure": {"cell": {"a": 6.273, "b": 6.278, "c": 10.819, "beta": 125.14}, "sites": [["Ba", "4e", 0.2584, 0.0263, 0.7502], ["La", "2a", 0, 0, 0], ["Pu", "2d", 0.5, 0, 0.5], ["O", "4e", 0.1811, 0.0218, 0.2651], ["O", "4e", 0.2778, 0.7055, 0.0439], ["O", "4e", 0.3442, 0.231, 0.0473]], "relaxed_in": "r²SCAN+U (U = 1 eV on Pu)", "starting_structure": "a calculated one from the Alexandria database"}, "ground_state": {"method": "r²SCAN+U", "program": "our DFT code", "energy_above_hull_meV_per_atom": 0, "magnetic_order": "antiferromagnetic"}, "notes_on_the_results": {"notes": ["The remaining notes are on the crystal's structure and ground state.", "The ground state's moments on plutonium are the spins alone, without the orbital moments that spin–orbit coupling brings. The real moments on plutonium, and their order, may be quite different, or they may vanish."]}, "run_times": {"this_property": ["Our DFT code, r²SCAN+U single point with Bader charges (40 atoms, 54 k-points, spin-polarised): 3.1 min on 16 vCPUs (Intel Xeon)."]}}